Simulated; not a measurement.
{"formula": "Pd3S", "space_group": "Cmcm", "property": "electron–phonon coupling and superconductivity", "method": {"name": "Harmonic phonons and their coupling to the electrons by linear response in r²SCAN, without spin–orbit coupling, and then the isotropic Eliashberg equations, with an assumed μ* of 0.13, the conventional value (arXiv:cond-mat/9604124), which we take at the phonons' root mean square energy", "program": "dft", "known_error": "In our tests on 39 superconductors it gave 0.3 to 5.5 times the measured transition temperature, and typically 1.3 times, on 20 its λ was typically 1.5 times the value inferred from experiment, and a few metals that hardly superconduct, or don't, got transitions of up to 12 K."}, "notes": ["The mesh of phonons stands for a supercell 12 Å wide. The electrons' smearing of 0.4 eV, with which the phonons were calculated, can hide a weak charge-density wave. For the sums over the Fermi surface, the phonons and their coupling were interpolated onto a much denser mesh.", "A transition temperature of zero means that none was found down to 0.1 K."], "caution": "Some of these results are doubtful; see the notes after them.", "values": {"electron_phonon_coupling_lambda": 0.2, "lambda_by_the_element_that_moves": {"Pd": 0.17, "S": 0.03}, "three_lowest_branches_share_of_lambda_percent": 28, "most_strongly_coupled_share_of_the_zone_that_gives_half_of_lambda_percent": 25, "superconducting_temperature_K": 0.0, "superconducting_temperature_at_other_mu_star_K": {"0.10": 0, "0.16": 0}, "superconducting_temperature_anisotropic_K": 0.0, "sommerfeld_coefficient_with_phonon_enhancement_mJ_per_K2_per_mol_of_formula_units": 2.5, "states_of_both_spins_at_fermi_level_per_eV_per_atom": 0.22, "plasma_energy_eV": 2.8, "root_mean_square_fermi_speed_1e6_m_per_s": 0.46, "coupling_weighted_logarithmic_mean_phonon_energy_meV": 13, "coupling_weighted_root_mean_square_phonon_energy_meV": 19, "lambda_times_mean_square_phonon_energy_meV2": 72, "phonon_energy_below_which_half_of_lambda_lies_meV": 13, "highest_phonon_energy_meV": 47}, "structure": {"cell": {"a": 7.357, "b": 5.353, "c": 6.41}, "sites": [["Pd", "4a", 0, 0, 0], ["Pd", "8g", 0.1942, 0.3451, 0.25], ["S", "4c", 0, 0.6918, 0.25]], "relaxed_in": "r²SCAN", "starting_structure": "a calculated one from the Materials Project"}, "ground_state": {"method": "r²SCAN", "program": "dft", "energy_above_hull_meV_per_atom": 0, "magnetic_order": "none"}, "notes_on_the_results": {"notes": ["The density of states is averaged over much less than 0.1 eV, and a mean over that range differs from it.", "With an eighth of the points on the mesh for the Fermi surface, λ comes out 2% higher. The full mesh's density of states is within 3% of the converged one. The phonons' own mesh wasn't refined. At q = (0, 0, 0.5), q = (0.5, 0.5, 0.5) and q = (1, 0, 0.5) in the reciprocal axes of the cell that is given, where a distortion would double the primitive cell, the phonons are merely interpolated, so an instability there could be missed."]}, "run_times": {"this_property": ["r²SCAN single point, 2 runs (8 atoms): 6 s (96 k-points) and 15 s (648 k-points) on 4 vCPUs (AMD EPYC).", "r²SCAN relaxation (8 atoms, 320 k-points, 2 steps): 7 s on 16 vCPUs (AMD EPYC).", "r²SCAN DFPT electron–phonon coupling with its ground state, Boltzmann resistivity and Eliashberg equations (8 atoms, 432 k-points, 16-point q-mesh, 8,192-point fine k- and q-mesh): 2.2 h on 60 vCPUs (Intel Xeon).", "Together these used 132 vCPU-hours."]}}